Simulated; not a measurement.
{"series": "Knocking W, kicked with any ligands of its own, off bare W(110), along the normal, after a modification (added O)", "what_changes": "the coverage, and with it the site", "about": "These values are gathered from the members' own records, and the series may have further members that aren't given here. A pair of members is compared in the methods that have both. The methods disagree on it if two put it in opposite orders, each by more than any stated margin, and it's otherwise too close to tell if one is within that margin. Signs are counted likewise. A percentage is null where the mean size is within the margin. Agreement between methods doesn't show that they're right.", "quantities": [{"quantity": "the least kick that takes it off, in eV", "methods_and_checks": ["Molecular dynamics in r²SCAN in VASP, on few k-points, with each threshold found to within 3%. Where surfaces are compared, each has one site, chosen for its few bonds to the host, and beside a foreign atom if any is. It needn't be the easiest site. A group's atoms all get the same velocity, and the threshold for a recoil of just one of them could be quite different. A sample was searched again in other functionals. Three thresholds in r²SCAN were checked against electron-beam damage. A threshold's largest part is the energy to free an atom, which was checked by 24 elements' cohesive energies, without zero-point or spin–orbit terms. In r²SCAN those are a mean of 0.36 eV (6%) off, and the differences between elements 0.51 eV (25%), of which 94% have the right sign. The three thresholds meet the marks that were set beforehand, but those differences miss theirs, of 20%, so a comparison between elemental solids is rough."], "members": [{"member": "none: W from atom 48, with 10 bonds to W", "r²SCAN": 10.7}, {"member": "1 in the cell, or 1.2 per nm²: W from atom 56, with 11 bonds to O and W", "note": "It probably has to squeeze past another atom.", "r²SCAN": 10.9}, {"member": "3 in the cell, or 3.5 per nm²: W from atom 48, with 11 bonds to O and W", "note": "It probably has to squeeze past another atom.", "r²SCAN": 11.7}, {"member": "4 in the cell, or 4.7 per nm²: W from atom 54, with 12 bonds to O and W", "note": "It probably has to squeeze past another atom.", "r²SCAN": 12.2}, {"member": "6 in the cell, or 7.1 per nm²: W from atom 48, with 12 bonds to O and W", "note": "It probably has to squeeze past another atom. Its own record lists doubts.", "r²SCAN": 13.5}, {"member": "9 in the cell, or 10.6 per nm²: W from atom 51, with 13 bonds to O and W", "note": "It probably has to squeeze past another atom.", "r²SCAN": 17.5}, {"member": "12 in the cell, or 14.2 per nm²: W from atom 48, with 13 bonds to O and W", "note": "WO₂ leaves. It probably has to squeeze past another atom.", "r²SCAN": 14.2}, {"member": "18 in the cell, or 21.2 per nm²: WO from atom 56, with 9 bonds to O and W", "note": "WO₃ leaves.", "r²SCAN": 11.7}, {"member": "24 in the cell, or 28.3 per nm²: WO from atom 39, with 9 bonds to O and W", "note": "WO₃ leaves.", "r²SCAN": 17.1}]}, {"quantity": "the frozen removal energy, in eV", "methods_and_checks": ["In VASP, on few k-points. The energy to take the kicked atoms far away with every atom frozen, theirs and the slab's, as single points on the r²SCAN structure. The slab and the free atoms are each neutral, and each the lowest that a few starting spins led to. The other methods start from r²SCAN's electronic states, and only rVV10 has long-range dispersion. Nothing relaxes, so it's more than a desorption energy. It can't be measured."], "members": [{"member": "none: W from atom 48, with 10 bonds to W", "r²SCAN": 10.13, "r²SCAN+rVV10": 10.52, "PBEsol": 11.37, "RPBE": 9.48}, {"member": "1 in the cell, or 1.2 per nm²: W from atom 56, with 11 bonds to O and W", "r²SCAN": 10.3, "r²SCAN+rVV10": 10.71, "PBEsol": 11.6, "RPBE": 9.54}, {"member": "3 in the cell, or 3.5 per nm²: W from atom 48, with 11 bonds to O and W", "r²SCAN": 10.55, "r²SCAN+rVV10": 10.97, "PBEsol": 11.86, "RPBE": 9.77}, {"member": "4 in the cell, or 4.7 per nm²: W from atom 54, with 12 bonds to O and W", "r²SCAN": 10.97, "r²SCAN+rVV10": 11.39, "PBEsol": 12.21, "RPBE": 10.0}, {"member": "6 in the cell, or 7.1 per nm²: W from atom 48, with 12 bonds to O and W", "note": "Its own record lists doubts.", "r²SCAN": 11.37, "r²SCAN+rVV10": 11.79, "PBEsol": 12.61, "RPBE": 10.35}, {"member": "9 in the cell, or 10.6 per nm²: W from atom 51, with 13 bonds to O and W", "r²SCAN": 12.62, "r²SCAN+rVV10": 13.04, "PBEsol": 13.78, "RPBE": 11.36}, {"member": "12 in the cell, or 14.2 per nm²: W from atom 48, with 13 bonds to O and W", "r²SCAN": 12.7, "r²SCAN+rVV10": 13.13, "PBEsol": 13.82, "RPBE": 11.4}, {"member": "18 in the cell, or 21.2 per nm²: WO from atom 56, with 9 bonds to O and W", "r²SCAN": 13.65, "r²SCAN+rVV10": 13.98, "PBEsol": 13.73, "RPBE": 11.72}, {"member": "24 in the cell, or 28.3 per nm²: WO from atom 39, with 9 bonds to O and W", "r²SCAN": 16.25, "r²SCAN+rVV10": 16.65, "PBEsol": 16.14, "RPBE": 13.93}], "agreement": {"margin": 0.1, "all methods": {"on_each_member's_sign": {"agree": 9, "disagree": 0}, "on_each_pair's_order": {"agree": 32, "disagree": 0, "too_close_to_tell": 4}}, "r²SCAN+rVV10 against r²SCAN": {"on_each_member's_sign": {"agree": 9, "disagree": 0}, "on_each_pair's_order": {"agree": 35, "disagree": 0, "too_close_to_tell": 1}, "mean_difference": 0.404, "mean_absolute_difference_as_percent_of_the_mean_size": 3.4, "mean_absolute_difference_in_changes_between_members_as_percent_of_their_mean_size": 1.3}, "PBEsol against r²SCAN": {"on_each_member's_sign": {"agree": 9, "disagree": 0}, "on_each_pair's_order": {"agree": 33, "disagree": 0, "too_close_to_tell": 3}, "mean_difference": 0.953, "mean_absolute_difference_as_percent_of_the_mean_size": 8.1, "mean_absolute_difference_in_changes_between_members_as_percent_of_their_mean_size": 23.9}, "RPBE against r²SCAN": {"on_each_member's_sign": {"agree": 9, "disagree": 0}, "on_each_pair's_order": {"agree": 34, "disagree": 0, "too_close_to_tell": 2}, "mean_difference": -1.22, "mean_absolute_difference_as_percent_of_the_mean_size": 10.1, "mean_absolute_difference_in_changes_between_members_as_percent_of_their_mean_size": 28.5}}}]}